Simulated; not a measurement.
{"material": "amorphous Al₇₅Sr₁₅La₁₀ oxynitride with 36% N", "nominal_atomic_percent": {"Al": 33.97, "La": 4.53, "N": 19.69, "O": 35.01, "Sr": 6.79}, "how_its_cells_were_made": "The learned potential PET-MAD-S 1.6 cooled 6 melts of about 99 atoms (starting temperature 3500 to 3800 K) at 76 to 84 K/ps, with its pressure corrected to DFT's, to 45% of their starting temperature, and then to 300 K in a few ps. VASP, in r²SCAN+rVV10 without spin, then relaxed each glass's atoms and volume at 0 K. Springs kept the hot anions from pairing. So fast a quench leaves more disorder than a real glass has, and the composition may really crystallise or unmix.", "cell": "Number 2 of 6. One cell's values scatter about the glass's.", "atoms_in_the_cell": {"Al": 35, "La": 5, "N": 20, "O": 36, "Sr": 6}, "structure": {"method": "A learned potential's quench, last relaxed in r²SCAN+rVV10 by our DFT code.", "cubic_cell_side_angstrom": 11.155, "positions_angstrom": {"Al": [[11.11, 6.42, 7.81], [3.17, 7.53, 0.04], [4.59, 3.73, 5.09], [3.12, 1.74, 5.28], [6.65, 0.04, 0.98], [1.05, 0.18, 1.34], [6.12, 7.34, 10.88], [3.83, 1.59, 0.03], [4.96, 3.1, 8.05], [2.44, 3.96, 10.17], [11.1, 11.06, 10.17], [2.68, 10.21, 9.22], [4.18, 10.57, 6.71], [0.87, 10.74, 3.88], [6.22, 1.9, 4.92], [7.58, 10.63, 3.37], [0.86, 7.96, 5.38], [9.44, 5.87, 5.32], [0.9, 8.75, 1.55], [6.04, 8.29, 2.1], [9.96, 8.57, 3.86], [4.7, 4.9, 10.28], [4.38, 8.28, 5.07], [7.07, 8.1, 5.29], [9.72, 1.31, 1.74], [7.39, 10.96, 6.64], [5.57, 0.35, 9.26], [6.52, 5.97, 3.91], [1.21, 6.19, 10.63], [6.26, 8.87, 7.79], [8.52, 3.7, 3.4], [10.19, 4.87, 10.16], [1.95, 1.52, 7.98], [1.94, 3.88, 7.1], [7.65, 5.86, 1.02]], "La": [[10.5, 10.07, 7.27], [9.6, 3.13, 6.94], [5.61, 3.5, 1.93], [0.52, 2.98, 3.84], [3.89, 11.1, 2.86]], "N": [[5.77, 3.07, 6.35], [8.2, 0.37, 1.88], [6.11, 5.48, 0.04], [7.38, 7.72, 1.01], [3.91, 3.4, 11.15], [4.52, 2.03, 4.13], [5.48, 7.9, 6.49], [7.68, 6.38, 5.26], [10.89, 6.54, 9.6], [3.04, 5.89, 10.19], [1.17, 0.12, 8.84], [10.66, 6.99, 4.55], [11.12, 9.64, 4.94], [9.67, 4.08, 4.79], [1.83, 9.98, 2.52], [5.59, 7.66, 3.75], [1.62, 7.17, 1.03], [7.5, 5.04, 2.63], [2.84, 3.08, 8.52], [5.82, 10.7, 7.63]], "O": [[4.71, 7.95, 0.81], [6.99, 0.25, 4.94], [10.69, 1.13, 0.22], [3.88, 0.31, 9.87], [1.88, 0.93, 4.43], [6.72, 10.89, 10.44], [3.27, 0.96, 6.83], [6.4, 7.88, 9.23], [0.55, 9.95, 0.24], [11.09, 0.68, 2.73], [2.86, 3.55, 5.59], [1.35, 5.45, 7.27], [8.23, 9.12, 4.07], [3.17, 9.59, 7.66], [5.25, 1.16, 1.1], [2.82, 8.73, 10.04], [9.7, 2.98, 2.26], [6.11, 10.08, 2.34], [7.2, 2.61, 3.69], [9.66, 5.68, 7.11], [4.98, 4.95, 3.93], [8.71, 0.82, 7.18], [0.77, 2.48, 6.88], [2.48, 1.09, 1.04], [0.77, 4.39, 10.71], [1.48, 4.57, 2.94], [5.09, 4.78, 8.55], [2.65, 7.65, 5.1], [0.51, 7.98, 7.14], [7.84, 9.2, 6.77], [9.43, 3.62, 9.18], [5.92, 2.05, 9.11], [9.68, 10.38, 9.45], [9.21, 5.49, 0.32], [4.21, 10.07, 5.03], [10.4, 8.45, 2.14]], "Sr": [[7.03, 5.82, 7.64], [3.01, 6.28, 3.06], [8.4, 1.42, 9.73], [3.19, 7.18, 7.87], [9.39, 8.39, 10.95], [10.7, 5.82, 2.27]]}}, "density": {"method": "The volume that VASP's r²SCAN+rVV10 gave after the learned potential's quench.", "known_error": "It was 4% from the measured density (root mean square) in 45 oxide glasses and dense films.", "g_per_cm3": 3.61}, "thermal_conductivity": {"method": "Calculated by the harmonic theory of Allen and Feldman, in r²SCAN+rVV10 without spin, by our plane-wave PAW DFT code. That relaxed the cell's atoms again at its volume, to 0.003 eV/Å, and found its force constants by perturbation theory, at 500 eV and Γ. They were interpolated to 4×4×4 wavevectors, with the long-ranged forces of the Born charges. A mode's diffusivity sums its couplings to the others by the heat flux, and we gave that sum's delta function a Gaussian's standard deviation of 1.3 meV, which is four spacings of the lower half of the modes. The modes have Bose–Einstein statistics, and the structure is frozen at every temperature. Anharmonicity, the long free paths of sound waves, any electrons' heat and a film's interfaces are left out.", "known_error": "It usually reads low, and it failed its check on films. For about 55 bulk oxide glasses at room temperature, it gave a median 0.8 of the measured value, and 0.65 to 1.1 for eight in ten. About a quarter of those were measured as diffusivities, which we multiplied by our own heat capacities. For 19 oxide and nitride films the median was 0.8 too, but that range was 0.5 to 1.6, and it predicted the changes between one laboratory's films no better than assuming none. In–Zn and In–Ga–Zn oxides read 0.45 to 0.75, and no oxide of Hf or Zr could be checked. Other temperatures are nearly unchecked, and the cold values can be much lower still, as Si₃N₄'s was at 100 K.", "at_300_k_w_per_m_k": 0.921, "along_x_y_and_z_at_300_k_w_per_m_k": [0.924, 0.886, 0.953], "by_temperature_w_per_m_k": {"100 K": 0.384, "150 K": 0.583, "200 K": 0.732, "250 K": 0.841, "300 K": 0.921, "400 K": 1.02, "500 K": 1.08, "600 K": 1.12}}, "dielectric_response": {"method": "Perturbation theory in r²SCAN+rVV10 by our DFT code, on a shifted 2×2×2 mesh, with the ions' part from the harmonic modes at Γ. One soft mode can dominate that part in a cell.", "known_error": "These weren't themselves checked against measurements. In 356 oxide cells both constants were a median 2% above those of a method in VASP, whose static constant erred by about 25% against measured oxides. That one was 1.6 to 1.8 times too high for five of nine films with much La or Zr, and only 0.4 to 0.6 of the four highest measured constants, those of Nb₂O₅, SrTa₂O₆, LaLuO₃ and a bismuth borate.", "electronic_dielectric_constant": 3.44, "static_dielectric_constant": 9.93, "mean_born_charges_e": {"Al": 2.49, "La": 3.79, "N": -2.34, "O": -2.06, "Sr": 2.48}}, "run_times": ["r²SCAN+rVV10 relaxation, perturbation theory with a field and Allen–Feldman sums in our DFT code (102 atoms): 444 s on 16 vCPUs (AMD EPYC)."]}